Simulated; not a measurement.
{"formula": "SrCuZn2", "space_group": "R3m", "property": "relaxed structure and formation energy", "method": {"name": "r²SCAN", "program": "dft", "known_error": "On alloys and other crystals with few anions or none in our tests, it missed measured formation enthalpies by 0.05 eV per atom and volumes by 1.5% on average. Its competing phases and elements may have used any of our builds. Put on one zero, their energies agreed within 0.13 meV per atom in nine of ten, but about one magnetic run in fifty ended in another state."}, "notes": ["A learned potential took the relaxation's first steps, and DFT finished it. No distortion of lower symmetry was looked for, except any that an order of spins or orbitals brings, so the crystal may be unstable against one.", "The hull is built from a list of measured and predicted phases of these elements, in the same method. Most of those were relaxed by a learned potential and then loosely by DFT, which in a few left the potential's cell as it was.", "In our tests the cohesive energies of 22 transition metals missed by 0.4 eV per atom on average, and a compound carries its elements' errors in proportion.", "The states at the Fermi level are averaged over about 0.1 eV.", "A label such as Zn1 counts that element's sites, in the structure's order.", "The formation energy is relative to fcc Sr (ferromagnetic in r²SCAN, unlike the real metal; the moments lower that metal by about 8 meV per Sr atom), fcc Cu and hcp Zn."], "values": {"formation_energy_eV_per_atom": -0.211, "energy_above_hull_meV_per_atom": 0, "cohesive_energy_eV_per_atom": 2.37, "band_gap_eV": 0.0, "states_at_fermi_level_per_eV_per_atom": 0.42, "unenhanced_sommerfeld_coefficient_mJ_per_K2_per_mol_of_atoms": 1.0, "density_g_per_cm3": 5.41, "volume_Å3_per_atom": 21.63, "magnetic_order": "none", "dimensions_of_bonding": 3, "is_polar": true, "nearest_neighbours_Å": {"Cu–Zn": 2.49, "Zn–Zn": 2.54, "Sr–Cu": 3.06}, "neighbours": {"Sr": "4 Cu (1 at 3.06 and 3 at 3.42 Å) and 10 Zn at 3.08 to 3.79 Å", "Cu": "6 Zn (3 at 2.49 and 3 at 2.58 Å) and 4 Sr (1 at 3.06 and 3 at 3.42 Å)", "Zn1": "3 Cu at 2.49 Å, 3 Zn at 2.54 Å and 6 Sr (3 at 3.56 and 3 at 3.79 Å)", "Zn2": "3 Zn at 2.54 Å, 3 Cu at 2.58 Å and 4 Sr (1 at 3.08 and 3 at 3.40 Å)"}, "lowest_mixture_of_other_formulas": [{"formula": "SrZn2", "space_group": "Imma", "share_of_atoms": 0.375, "formation_energy_eV_per_atom": -0.246, "structure_is_from": "the Materials Project"}, {"formula": "SrCu2Zn3", "space_group": "Cmcm", "share_of_atoms": 0.375, "formation_energy_eV_per_atom": -0.209, "structure_is_from": "Alexandria"}, {"formula": "SrCu2Zn", "space_group": "R-3m", "share_of_atoms": 0.25, "formation_energy_eV_per_atom": -0.161, "structure_is_from": "OQMD"}], "energy_above_that_mixture_meV_per_atom": 0}, "structure": {"cell": {"a": 4.295, "c": 16.25}, "sites": [["Sr", "3a", 0, 0, 0], ["Cu", "3a", 0, 0, 0.1884], ["Zn", "3a", 0, 0, 0.5096], ["Zn", "3a", 0, 0, 0.8102]], "relaxed_in": "r²SCAN", "before_relaxation": {"source": "a calculated one from the Alexandria database", "space_group": "R3m", "cell": {"a": 4.355, "c": 16.319}, "sites": [["Sr", "3a", 0, 0, 0], ["Cu", "3a", 0, 0, 0.1906], ["Zn", "3a", 0, 0, 0.512], ["Zn", "3a", 0, 0, 0.8081]]}}, "notes_on_the_results": {"notes": ["Another structure of this formula, one from Alexandria in space group Cmcm, lies 3 meV per atom above the crystal, which counts as a tie, and its volume is about 4% smaller.", "No lower state came from starting with parallel spins."]}, "run_times": {"relaxation_and_ground_state": ["The learned potential PET-MAD, first guess at the structure, which DFT may not use (4 atoms): 15 s on 4 vCPUs (AMD EPYC).", "r²SCAN single point, 4 runs (4 atoms): from 7 s (448 k-points, light settings) to 16 s (448 k-points, spin-polarised, light settings) on 4 vCPUs (AMD EPYC), summing to 48 s.", "r²SCAN relaxation (4 atoms, 500 k-points, 4 steps): 11 s on 4 vCPUs (AMD EPYC).", "r²SCAN relaxation (4 atoms, 2,560 k-points, 5 steps): 15 s on 16 vCPUs (AMD EPYC).", "r²SCAN single point with band energies (4 atoms, 675 k-points, bands at 264 k-points): 19 s on 4 vCPUs (AMD EPYC).", "Together these used 10 vCPU-minutes."]}}